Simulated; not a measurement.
{"formula": "Ga2AsP", "space_group": "I-42d", "property": "point defect", "of": {"defect": "As on Ga's site"}, "method": {"name": "HSE06 supercell at one k-point, with the atoms held where r²SCAN left them after a search in PBEsol, and corrected for its size", "program": "VASP 6.6.1, with our DFT code for the band gap and the permittivities, and pydefect 0.10.1 for the correction"}, "notes": ["Charges from +2 to −4 were calculated, in a supercell of 48 atoms whose images lie 10.4 Å apart. There, at one mean-value k-point, away from Γ, VASP relaxed 22 defect structures with PBEsol, and then, with r²SCAN, the best at each charge that the defect held. A relaxation stops, often at its first step in the second functional, once it is predicted to gain under 4 meV more in the first or 8 meV in the second, and that gain is counted. One that runs out of steps may have up to 50 meV left. The size correction (after Kumagai and Oba) uses a static permittivity of 12.3 to 12.4 by axis.", "VASP then ran HSE06 on six of the defect's structures and on the perfect cell, with the atoms held. Those are the states that were stable in r²SCAN or might become so, and the hybrid hasn't tested any other charge. The valence-band top is the perfect cell's highest level, moved by r²SCAN's step from its k-point to the true top, and the gap of 2.1 eV is HSE06's by our DFT code.", "Only the nearest neighbours are listed, so longer bonds may be left out.", "The remaining notes are on the crystal's structure and ground state.", "The gap in r²SCAN is typically 20 to 30% too narrow, by our tests."], "values": {"host_band_gap_eV": 2.05, "stable_charges": [2, 1, 0, -1], "transition_levels": [{"charges": "+2/+1", "above_valence_band_eV": 0.64, "below_conduction_band_eV": 1.41}, {"charges": "+1/0", "above_valence_band_eV": 1.03, "below_conduction_band_eV": 1.03}, {"charges": "0/-1", "above_valence_band_eV": 1.92, "below_conduction_band_eV": 0.13}]}, "structure": {"cell": {"a": 5.558, "c": 11.104}, "sites": [["Ga", "8d", 0.2621, 0.25, 0.125], ["As", "4a", 0, 0, 0], ["P", "4b", 0, 0, 0.5]], "relaxed_in": "r²SCAN", "starting_structure": "a calculated one from the Alexandria database"}, "ground_state": {"method": "r²SCAN", "program": "our DFT code", "energy_above_hull_meV_per_atom": 3, "magnetic_order": "none"}, "notes_on_the_results": {"notes": ["As the Fermi level rises through the gap, the defect's charge goes from +2 to +1, then 0, then −1. (+2/+1) lies 0.64 eV above the valence-band top and 1.41 eV below the conduction-band bottom. (+1/0) lies 1.03 eV above the valence-band top and 1.03 eV below the conduction-band bottom. (0/−1) lies 1.92 eV above the valence-band top and 0.13 eV below the conduction-band bottom.", "Counting from the valence-band top, the study from r²SCAN's energies, in the same gap, has (+2/+1) at 0.47 eV; (+1/0) at 0.90 eV; (0/−1) at 1.81 eV; (−1/−2) at 2.02 eV.", "At a charge of +2, it has 2 P at 2.36 Å and 2 As at 2.47 Å, where Ga had 2 P at 2.37 Å and 2 As at 2.45 Å. At a charge of +1, with one unpaired electron and 80% of the atoms' spin on two P and three As, it has 2 P at 2.44 Å and 2 As at 2.52 Å, where Ga had 2 P at 2.37 Å and 2 As at 2.45 Å. At a charge of 0, it has 2 P at 2.53 Å and 2 As at 2.55 to 2.60 Å, where Ga had 2 P at 2.37 Å and 2 As at 2.45 Å. At a charge of −1, with one unpaired electron and 47% of the atoms' spin on one As, it has 2 P at 2.43 Å and 1 As at 2.55 Å, where Ga had 2 P at 2.37 Å and 2 As at 2.45 Å (of which 1 As is now 3.16 Å away), and lies 0.9 Å off the site.", "The remaining notes are on the crystal's structure and ground state.", "An estimate puts this formula's other structure higher. It rests on a stored DFT result in our DFT code's r²SCAN+rVV10, shifted by a fit to the scale of our DFT code's r²SCAN. Only the shift depends on a structure that a learned potential relaxed."], "on_the_method": {"known_error": "This sort of defect wasn't checked systematically, but donors' levels deeper than 0.1 eV were 0.3 eV from measured ones on average, and anion vacancies' 0.5 eV."}}, "run_times": {"this_property": ["Our DFT code, r²SCAN single point (8 atoms, 75 k-points): 8 s on 4 vCPUs (Intel Xeon).", "Our DFT code, HSE06 single point with band energies (8 atoms, 75 k-points, bands at 3 k-points): 26 s on 16 vCPUs (AMD EPYC).", "Our DFT code, r²SCAN single point with band energies (8 atoms, 147 k-points, bands at 4 k-points): 10 s on 4 vCPUs (Intel Xeon).", "Our DFT code, r²SCAN DFPT Γ-point phonons, permittivity and Born charges with their ground state (8 atoms, 5×5×5 k-mesh, 8×8×8 k-mesh for the density and further k-points of its own for the field's response): 42 s on 16 vCPUs (AMD EPYC).", "pydefect, finite-size charge corrections, 29 runs: 1 to 4 s each on 4 vCPUs, summing to 72 s.", "Its runs, timed or not, include those on the perfect crystal, and the semilocal search for the defect's structures."]}}